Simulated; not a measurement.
{"material": "amorphous Sc₀.₅Ti₀.₅O₁.₀₇N₀.₄₆ on In₂AsP", "family": "amorphous insulators on silicon, germanium and other cubic channels", "design": {"channel": "In2AsP", "host": "Ti", "guest": "Sc", "share": 0.5, "nitrogen": 0.3}, "what": "one periodic stack of amorphous Sc₀.₅Ti₀.₅O₁.₀₇N₀.₄₆ and In₂AsP(001), with two interfaces", "formula": "In48Sc31Ti31As20N31O74P20", "method": "A stack is periodic, with two abrupt interfaces on In₂AsP(001), and has no native oxide, interlayer, hydrogen or fixed charge. Both of the channel's faces end in In. The insulator has just enough extra anions to take the electrons of the faces' cut bonds. The channel is an unstrained, ordered cell of eight atoms, and not a random alloy. The insulator was melted and quenched between the faces by the learned potential PET-MAD, with every mass set to 25 u, under restraints that keep the channel whole, its back bonds free of anions, the anions apart and the film unpolarised. Then r²SCAN relaxed it for up to about eight steps at one k-point, with the channel's inner planes held, and lined up the two sides by the potentials at their atoms. The insulator's edges are medians over 6 cells of the glass alone, which PET-MAD quenched and r²SCAN relaxed. They are from PBE0 with 1/ε∞ of exact exchange, in one snapshot of PET-MAD's zero-point and 300 K vibrations. The channel's edges are HSE06's at r²SCAN's lattice, with the valence edge raised as spin–orbit coupling raises r²SCAN's. The code is our DFT code, but for the channel's lattice and spin–orbit shift and the glass's ε∞, which are VASP's.", "check_against_measurements": {"summary": "This method failed its check, against internal photoemission from one group on 12 channels and photoemission from seven groups on silicon. Between channels, a change in the insulator's conduction edge over the channel's valence edge was 0.68 eV off (root mean square), where 0.5 was allowed and predicting no change gives 0.70. A change of insulator was 0.69 eV off for electrons, against 0.64, and 0.87 for holes, against 0.92. Without silica, both were about twice as far off as predicting no change. Against internal photoemission, the conduction edges of insulators other than silica lay 0.5 eV too low on silicon, on average, and 0.5 eV too high on germanium. Barriers for holes were 0.7 eV too high on average, and Al₂O₃'s and HfO₂'s on silicon 0.9 to 2.3 eV too high. Nine of the alloy channels weren't compared, SiGe among them. The channel's gap, which the barrier for electrons subtracts, is unchecked, as are the density, the permittivity and the bonds.", "properties": {}}, "caveats": ["The potential feels no long-range field, and it sets where the ions near the interface end up, and so the interface's dipole. Melting eight pairs again in r²SCAN moved their mean barriers by up to 0.7 eV, and the standard errors leave that out.", "A stack has a gap if r²SCAN gives it over 0.3 eV at its one k-point. The others are averaged in, and the mean is unsound if they are the majority.", "By our own rule, a cell is partly crystallised if its cations' strongest Bragg peak is over half a perfect crystal's. Glassy ones have 0.15 to 0.4 of it, and some lie between.", "The hybrid's gaps of these glasses can miss those of real films by about 2 eV either way. Silica's is 9.9 eV against a measured 8.9 (Afanas'ev and Stesmans, 2000)."], "this_stack": {"electron_barrier_ev": 1.345, "hole_barrier_ev": 1.604, "r2scan_gap_at_one_k_point_ev": 0.133}, "mean_of_all_stacks": {"electron_barrier_ev": 1.579, "hole_barrier_ev": 1.369, "percent_with_a_gap": 90.0}, "partly_crystallised": false, "strongest_bragg_peak_of_the_cations": 0.208, "mean_atom_of_the_channel_faces": {"bonds_to_insulator_anions": 2.062, "bonds_to_insulator_cations": 0.375, "bonds_along_the_face": 0.125, "share_with_under_four_bonds": 0.0}, "largest_force_left_ev_angstrom": 0.215, "quench_ps": 14.1, "structure_from_learned_potential": {"lattice_angstrom": [[12.012, 0.0, 0.0], [0.0, 12.012, 0.0], [0.0, 0.0, 31.515]], "sites_fractional": [["In", 0.9978, 0.9585, 0.4785], ["In", 0.2397, 0.2532, 0.479], ["In", 0.0015, 0.4993, 0.4772], ["In", 0.2266, 0.7124, 0.4834], ["In", 0.5366, 0.0174, 0.4844], ["In", 0.7409, 0.2541, 0.4755], ["In", 0.467, 0.4744, 0.4741], ["In", 0.7183, 0.7417, 0.4754], ["P", 0.121, 0.3738, 0.4292], ["As", 0.3742, 0.1163, 0.437], ["P", 0.1286, 0.855, 0.4291], ["As", 0.3626, 0.6198, 0.4275], ["P", 0.6133, 0.3697, 0.4299], ["As", 0.8823, 0.1179, 0.4353], ["P", 0.618, 0.8806, 0.4292], ["As", 0.8568, 0.6129, 0.4311], ["In", 0.0031, 0.2457, 0.3819], ["In", 0.2437, 0.9944, 0.3832], ["In", 0.9949, 0.7406, 0.382], ["In", 0.2398, 0.495, 0.3792], ["In", 0.4937, 0.2391, 0.3818], ["In", 0.7484, 0.0009, 0.382], ["In", 0.4983, 0.7476, 0.3814], ["In", 0.7371, 0.4928, 0.3801], ["P", 0.125, 0.125, 0.3335], ["As", 0.375, 0.375, 0.3335], ["P", 0.125, 0.625, 0.3335], ["As", 0.375, 0.875, 0.3335], ["P", 0.625, 0.125, 0.3335], ["As", 0.875, 0.375, 0.3335], ["P", 0.625, 0.625, 0.3335], ["As", 0.875, 0.875, 0.3335], ["In", 0.004, 0.0, 0.2859], ["In", 0.246, 0.25, 0.2859], ["In", 0.004, 0.5, 0.2859], ["In", 0.246, 0.75, 0.2859], ["In", 0.504, 0.0, 0.2859], ["In", 0.746, 0.25, 0.2859], ["In", 0.504, 0.5, 0.2859], ["In", 0.746, 0.75, 0.2859], ["P", 0.125, 0.375, 0.2382], ["As", 0.375, 0.125, 0.2382], ["P", 0.125, 0.875, 0.2382], ["As", 0.375, 0.625, 0.2382], ["P", 0.625, 0.375, 0.2382], ["As", 0.875, 0.125, 0.2382], ["P", 0.625, 0.875, 0.2382], ["As", 0.875, 0.625, 0.2382], ["In", 0.004, 0.25, 0.1906], ["In", 0.246, 0.0, 0.1906], ["In", 0.004, 0.75, 0.1906], ["In", 0.246, 0.5, 0.1906], ["In", 0.504, 0.25, 0.1906], ["In", 0.746, 0.0, 0.1906], ["In", 0.504, 0.75, 0.1906], ["In", 0.746, 0.5, 0.1906], ["P", 0.125, 0.125, 0.1429], ["As", 0.375, 0.375, 0.1429], ["P", 0.125, 0.625, 0.1429], ["As", 0.375, 0.875, 0.1429], ["P", 0.625, 0.125, 0.1429], ["As", 0.875, 0.375, 0.1429], ["P", 0.625, 0.625, 0.1429], ["As", 0.875, 0.875, 0.1429], ["In", 0.0033, 0.005, 0.094], ["In", 0.2455, 0.2505, 0.0959], ["In", 0.0181, 0.4908, 0.0948], ["In", 0.2477, 0.7484, 0.0955], ["In", 0.5053, 0.0028, 0.0968], ["In", 0.7533, 0.2439, 0.0937], ["In", 0.5059, 0.5046, 0.094], ["In", 0.7506, 0.7445, 0.0956], ["P", 0.1431, 0.3749, 0.042], ["As", 0.3832, 0.136, 0.0484], ["P", 0.145, 0.8918, 0.0477], ["As", 0.3801, 0.6389, 0.0442], ["P", 0.6358, 0.3776, 0.0473], ["As", 0.8855, 0.1277, 0.0392], ["P", 0.6267, 0.8762, 0.0512], ["As", 0.9055, 0.6358, 0.048], ["In", 0.0337, 0.2483, 0.9881], ["In", 0.2723, 0.008, 0.9955], ["In", 0.0084, 0.7965, 0.0013], ["In", 0.2915, 0.4865, 0.9955], ["In", 0.4786, 0.2882, 0.0005], ["In", 0.7571, 0.9759, 0.0014], ["In", 0.4804, 0.8013, 0.0001], ["In", 0.7952, 0.483, 0.011], ["Ti", 0.1203, 0.1849, 0.8112], ["O", 0.8997, 0.6076, 0.657], ["Ti", 0.4371, 0.0056, 0.5851], ["O", 0.1494, 0.196, 0.5308], ["Sc", 0.2685, 0.2439, 0.7333], ["Sc", 0.4136, 0.7008, 0.8047], ["O", 0.5687, 0.7207, 0.9471], ["O", 0.4771, 0.4795, 0.7065], ["Sc", 0.031, 0.4108, 0.7645], ["N", 0.1617, 0.7013, 0.669], ["O", 0.8483, 0.8106, 0.5126], ["Sc", 0.4909, 0.0589, 0.9203], ["N", 0.1735, 0.1423, 0.8705], ["O", 0.9768, 0.9052, 0.8583], ["Ti", 0.8802, 0.044, 0.8107], ["O", 0.7588, 0.3106, 0.538], ["N", 0.8629, 0.3749, 0.7958], ["Ti", 0.9262, 0.3238, 0.845], ["Ti", 0.4978, 0.9755, 0.8245], ["Ti", 0.2791, 0.6299, 0.6303], ["O", 0.1655, 0.0381, 0.7978], ["O", 0.6701, 0.119, 0.5108], ["O", 0.5193, 0.5082, 0.8883], ["O", 0.0549, 0.4759, 0.7044], ["Sc", 0.0322, 0.2611, 0.5681], ["O", 0.4004, 0.5267, 0.817], ["O", 0.7333, 0.9978, 0.5854], ["Ti", 0.9795, 0.7547, 0.5421], ["Ti", 0.5101, 0.2539, 0.6216], ["Sc", 0.8777, 0.8909, 0.9154], ["O", 0.9023, 0.8284, 0.5948], ["O", 0.9133, 0.0555, 0.9224], ["Sc", 0.5839, 0.5346, 0.9438], ["O", 0.1567, 0.1104, 0.9602], ["O", 0.5535, 0.8306, 0.8025], ["Ti", 0.2165, 0.8478, 0.6662], ["O", 0.2327, 0.7163, 0.9092], ["Ti", 0.4624, 0.6893, 0.5531], ["O", 0.8895, 0.322, 0.6978], ["O", 0.6514, 0.3746, 0.9345], ["O", 0.1895, 0.2633, 0.6754], ["N", 0.6344, 0.4184, 0.7604], ["N", 0.5131, 0.9597, 0.6384], ["N", 0.2271, 0.71, 0.7786], ["Sc", 0.7502, 0.7649, 0.5701], ["O", 0.2896, 0.0438, 0.643], ["Ti", 0.6701, 0.9543, 0.6353], ["N", 0.334, 0.7576, 0.5337], ["O", 0.0478, 0.674, 0.5904], ["N", 0.989, 0.4224, 0.5387], ["O", 0.2461, 0.3208, 0.5918], ["N", 0.0101, 0.674, 0.8657], ["O", 0.4258, 0.2932, 0.7588], ["O", 0.8203, 0.6188, 0.5599], ["Sc", 0.1837, 0.5808, 0.7166], ["O", 0.9229, 0.4508, 0.8879], ["O", 0.3328, 0.3591, 0.8801], ["Sc", 0.2505, 0.1495, 0.5862], ["O", 0.8239, 0.3965, 0.6246], ["O", 0.518, 0.0042, 0.7188], ["O", 0.8776, 0.8252, 0.6894], ["Ti", 0.8667, 0.9606, 0.7173], ["Sc", 0.2794, 0.4092, 0.8195], ["Sc", 0.7061, 0.2755, 0.7863], ["Ti", 0.8004, 0.3874, 0.9246], ["O", 0.2938, 0.0859, 0.725], ["N", 0.2423, 0.5404, 0.5817], ["N", 0.4423, 0.218, 0.6775], ["O", 0.5169, 0.9511, 0.5427], ["Ti", 0.1944, 0.3882, 0.6413], ["Sc", 0.7572, 0.6913, 0.6775], ["O", 0.2698, 0.2435, 0.8015], ["N", 0.105, 0.9015, 0.6268], ["O", 0.0877, 0.1317, 0.6097], ["Sc", 0.5045, 0.32, 0.9028], ["O", 0.7656, 0.7694, 0.8921], ["N", 0.9581, 0.0734, 0.6932], ["N", 0.4157, 0.0942, 0.8564], ["O", 0.2, 0.5321, 0.8547], ["Sc", 0.0985, 0.4655, 0.901], ["Sc", 0.8435, 0.6155, 0.883], ["O", 0.612, 0.7531, 0.713], ["N", 0.2165, 0.9239, 0.8837], ["O", 0.0778, 0.3533, 0.8333], ["N", 0.4359, 0.1593, 0.585], ["Ti", 0.4041, 0.067, 0.6834], ["O", 0.6129, 0.732, 0.5323], ["Ti", 0.3601, 0.4361, 0.5621], ["Sc", 0.3418, 0.5604, 0.8901], ["Sc", 0.7579, 0.1107, 0.9011], ["Ti", 0.5064, 0.5041, 0.6486], ["O", 0.7962, 0.7293, 0.7963], ["O", 0.7677, 0.0255, 0.8473], ["O", 0.7668, 0.5915, 0.7325], ["Ti", 0.9451, 0.459, 0.6607], ["N", 0.3975, 0.9206, 0.9601], ["O", 0.7439, 0.544, 0.8391], ["O", 0.6067, 0.3611, 0.6633], ["Sc", 0.9976, 0.7567, 0.6445], ["O", 0.7324, 0.0185, 0.6835], ["O", 0.3211, 0.8038, 0.6224], ["N", 0.0757, 0.2361, 0.7541], ["Ti", 0.9375, 0.1947, 0.729], ["N", 0.0505, 0.4281, 0.6189], ["Sc", 0.5696, 0.4887, 0.8252], ["Ti", 0.61, 0.5471, 0.7317], ["O", 0.1434, 0.931, 0.7096], ["O", 0.6531, 0.2187, 0.7237], ["Ti", 0.6426, 0.056, 0.7406], ["Ti", 0.826, 0.5547, 0.7866], ["O", 0.8744, 0.3537, 0.9731], ["O", 0.6048, 0.1698, 0.9103], ["O", 0.3513, 0.8464, 0.7057], ["Sc", 0.0804, 0.0334, 0.9089], ["O", 0.0441, 0.8502, 0.9356], ["Ti", 0.6649, 0.781, 0.7694], ["Ti", 0.5298, 0.319, 0.7162], ["N", 0.5595, 0.3126, 0.8347], ["Sc", 0.7487, 0.2829, 0.6618], ["O", 0.8988, 0.1417, 0.5647], ["Sc", 0.8295, 0.4514, 0.5641], ["Ti", 0.1185, 0.6177, 0.8127], ["Ti", 0.2652, 0.0297, 0.8461], ["O", 0.404, 0.1998, 0.9415], ["N", 0.9774, 0.5842, 0.7851], ["N", 0.6907, 0.9592, 0.9369], ["N", 0.4479, 0.4371, 0.9669], ["O", 0.4094, 0.7077, 0.8651], ["O", 0.8124, 0.2702, 0.8841], ["O", 0.7699, 0.5467, 0.9387], ["Sc", 0.1314, 0.0764, 0.6718], ["O", 0.3519, 0.3629, 0.5081], ["O", 0.6712, 0.2005, 0.6121], ["O", 0.9328, 0.9306, 0.7728], ["Sc", 0.4775, 0.8082, 0.6694], ["N", 0.0758, 0.6395, 0.5111], ["O", 0.6373, 0.5723, 0.6652], ["O", 0.1041, 0.3195, 0.9316], ["Sc", 0.2483, 0.2383, 0.9153], ["O", 0.5201, 0.9097, 0.8817], ["O", 0.2201, 0.5197, 0.9375], ["N", 0.0571, 0.8933, 0.5373], ["O", 0.1855, 0.4806, 0.7719], ["N", 0.2809, 0.5096, 0.668], ["Sc", 0.2329, 0.9023, 0.7607], ["N", 0.142, 0.7753, 0.8028], ["O", 0.4493, 0.6423, 0.6232], ["O", 0.7196, 0.9223, 0.7553], ["Sc", 0.9561, 0.7915, 0.8108], ["Sc", 0.2223, 0.8572, 0.5704], ["O", 0.5673, 0.6287, 0.7803], ["N", 0.5661, 0.0999, 0.7936], ["Ti", 0.1127, 0.7878, 0.8874], ["Ti", 0.4616, 0.2101, 0.8126], ["N", 0.4566, 0.5465, 0.5348], ["O", 0.3607, 0.9231, 0.8061], ["N", 0.4651, 0.3997, 0.6049], ["Sc", 0.3527, 0.8323, 0.9039], ["N", 0.8217, 0.1274, 0.7642], ["Ti", 0.7452, 0.1478, 0.563], ["O", 0.8593, 0.8486, 0.9787], ["O", 0.9644, 0.1637, 0.8333], ["Ti", 0.0891, 0.5401, 0.5668], ["Sc", 0.9881, 0.9832, 0.5903], ["O", 0.2923, 0.999, 0.5599], ["Ti", 0.6356, 0.8319, 0.9128], ["O", 0.6838, 0.7983, 0.6305]]}, "structure_after_r2scan": {"lattice_angstrom": [[12.012, 0.0, 0.0], [0.0, 12.012, 0.0], [0.0, 0.0, 31.515]], "sites_fractional": [["In", 0.0467, 0.0091, 0.4846], ["In", 0.2343, 0.2432, 0.4717], ["In", 0.995, 0.4916, 0.4776], ["In", 0.2181, 0.7114, 0.4864], ["In", 0.54, 0.0124, 0.4806], ["In", 0.7411, 0.2419, 0.4744], ["In", 0.463, 0.4672, 0.4717], ["In", 0.7002, 0.7208, 0.4758], ["P", 0.1184, 0.3762, 0.427], ["As", 0.3783, 0.1114, 0.4347], ["P", 0.1307, 0.8638, 0.4334], ["As", 0.3599, 0.6227, 0.43], ["P", 0.6142, 0.3653, 0.4302], ["As", 0.8885, 0.1161, 0.436], ["P", 0.623, 0.8742, 0.4288], ["As", 0.8548, 0.6096, 0.4317], ["In", 0.9993, 0.2446, 0.3818], ["In", 0.2438, 0.992, 0.3834], ["In", 0.9964, 0.744, 0.3853], ["In", 0.2418, 0.4981, 0.3796], ["In", 0.4948, 0.239, 0.3815], ["In", 0.7514, 0.0021, 0.3831], ["In", 0.4976, 0.7466, 0.3823], ["In", 0.7367, 0.4914, 0.3805], ["P", 0.125, 0.125, 0.3335], ["As", 0.375, 0.375, 0.3335], ["P", 0.125, 0.625, 0.3335], ["As", 0.375, 0.875, 0.3335], ["P", 0.625, 0.125, 0.3335], ["As", 0.875, 0.375, 0.3335], ["P", 0.625, 0.625, 0.3335], ["As", 0.875, 0.875, 0.3335], ["In", 0.004, 0.0, 0.2859], ["In", 0.246, 0.25, 0.2859], ["In", 0.004, 0.5, 0.2859], ["In", 0.246, 0.75, 0.2859], ["In", 0.504, 0.0, 0.2859], ["In", 0.746, 0.25, 0.2859], ["In", 0.504, 0.5, 0.2859], ["In", 0.746, 0.75, 0.2859], ["P", 0.125, 0.375, 0.2382], ["As", 0.375, 0.125, 0.2382], ["P", 0.125, 0.875, 0.2382], ["As", 0.375, 0.625, 0.2382], ["P", 0.625, 0.375, 0.2382], ["As", 0.875, 0.125, 0.2382], ["P", 0.625, 0.875, 0.2382], ["As", 0.875, 0.625, 0.2382], ["In", 0.004, 0.25, 0.1906], ["In", 0.246, 0.0, 0.1906], ["In", 0.004, 0.75, 0.1906], ["In", 0.246, 0.5, 0.1906], ["In", 0.504, 0.25, 0.1906], ["In", 0.746, 0.0, 0.1906], ["In", 0.504, 0.75, 0.1906], ["In", 0.746, 0.5, 0.1906], ["P", 0.125, 0.125, 0.1429], ["As", 0.375, 0.375, 0.1429], ["P", 0.125, 0.625, 0.1429], ["As", 0.375, 0.875, 0.1429], ["P", 0.625, 0.125, 0.1429], ["As", 0.875, 0.375, 0.1429], ["P", 0.625, 0.625, 0.1429], ["As", 0.875, 0.875, 0.1429], ["In", 0.9981, 0.0087, 0.0937], ["In", 0.2439, 0.2508, 0.0955], ["In", 0.0132, 0.4942, 0.0948], ["In", 0.2425, 0.7527, 0.0959], ["In", 0.5007, 0.007, 0.0967], ["In", 0.7492, 0.2464, 0.0929], ["In", 0.502, 0.5068, 0.0943], ["In", 0.7488, 0.7454, 0.095], ["P", 0.1327, 0.3727, 0.0431], ["As", 0.3811, 0.1391, 0.0468], ["P", 0.1365, 0.8929, 0.0479], ["As", 0.3728, 0.6398, 0.0457], ["P", 0.6275, 0.3806, 0.0468], ["As", 0.8764, 0.1268, 0.0379], ["P", 0.6173, 0.8739, 0.052], ["As", 0.9016, 0.6358, 0.0462], ["In", 0.0185, 0.2527, 0.9884], ["In", 0.2602, 0.0116, 0.9969], ["In", 0.002, 0.7974, 0.9999], ["In", 0.2753, 0.4895, 0.9985], ["In", 0.4698, 0.295, 0.998], ["In", 0.7475, 0.9706, 0.0016], ["In", 0.4696, 0.8011, 0.0012], ["In", 0.7822, 0.4898, 0.0094], ["Ti", 0.1003, 0.1757, 0.8126], ["O", 0.8784, 0.5965, 0.6566], ["Ti", 0.432, 0.9891, 0.5827], ["O", 0.1198, 0.1586, 0.5122], ["Sc", 0.245, 0.2347, 0.7341], ["Sc", 0.3903, 0.6906, 0.8105], ["O", 0.5519, 0.7143, 0.9485], ["O", 0.4505, 0.463, 0.7094], ["Sc", 0.0097, 0.3998, 0.7666], ["N", 0.1364, 0.6915, 0.6755], ["O", 0.8334, 0.775, 0.516], ["Sc", 0.4674, 0.0515, 0.9211], ["N", 0.1538, 0.1398, 0.8724], ["O", 0.953, 0.8878, 0.8589], ["Ti", 0.8592, 0.0302, 0.8121], ["O", 0.7476, 0.2956, 0.5383], ["N", 0.8425, 0.3624, 0.7977], ["Ti", 0.9076, 0.3132, 0.847], ["Ti", 0.4771, 0.9628, 0.8268], ["Ti", 0.2523, 0.6314, 0.6236], ["O", 0.1471, 0.0285, 0.8007], ["O", 0.6719, 0.1045, 0.5115], ["O", 0.5066, 0.4917, 0.8871], ["O", 0.0294, 0.4734, 0.7093], ["Sc", 0.0407, 0.2375, 0.5599], ["O", 0.3793, 0.5168, 0.8189], ["O", 0.7564, 0.994, 0.5916], ["Ti", 0.9727, 0.7562, 0.54], ["Ti", 0.4978, 0.2427, 0.623], ["Sc", 0.859, 0.8814, 0.9163], ["O", 0.8964, 0.7999, 0.5924], ["O", 0.8932, 0.0464, 0.924], ["Sc", 0.5677, 0.5276, 0.9427], ["O", 0.1413, 0.1128, 0.9618], ["O", 0.5345, 0.8165, 0.8076], ["Ti", 0.1951, 0.8322, 0.6732], ["O", 0.2019, 0.7173, 0.9158], ["Ti", 0.4494, 0.6723, 0.5556], ["O", 0.8699, 0.3094, 0.7018], ["O", 0.6318, 0.3634, 0.937], ["O", 0.2007, 0.281, 0.6729], ["N", 0.6153, 0.4074, 0.76], ["N", 0.5062, 0.9397, 0.6346], ["N", 0.205, 0.7075, 0.7872], ["Sc", 0.7417, 0.7301, 0.5704], ["O", 0.2627, 0.0354, 0.653], ["Ti", 0.6645, 0.937, 0.6339], ["N", 0.3158, 0.7445, 0.5418], ["O", 0.0821, 0.6819, 0.5916], ["N", 0.99, 0.4079, 0.5395], ["O", 0.2017, 0.2896, 0.5825], ["N", 0.9923, 0.6532, 0.875], ["O", 0.4056, 0.2843, 0.7581], ["O", 0.7975, 0.5817, 0.5649], ["Sc", 0.1703, 0.5624, 0.7149], ["O", 0.8978, 0.4403, 0.8883], ["O", 0.3191, 0.3534, 0.8808], ["Sc", 0.2451, 0.1319, 0.5995], ["O", 0.8239, 0.3767, 0.6266], ["O", 0.5015, 0.9751, 0.7172], ["O", 0.8612, 0.8099, 0.6907], ["Ti", 0.8444, 0.9423, 0.7185], ["Sc", 0.2574, 0.4004, 0.8205], ["Sc", 0.6875, 0.2653, 0.7859], ["Ti", 0.7823, 0.3763, 0.9263], ["O", 0.2971, 0.081, 0.734], ["N", 0.2305, 0.511, 0.5784], ["N", 0.4373, 0.2014, 0.6784], ["O", 0.5114, 0.9478, 0.539], ["Ti", 0.1988, 0.3885, 0.6319], ["Sc", 0.7361, 0.6773, 0.6784], ["O", 0.2495, 0.2365, 0.8026], ["N", 0.0765, 0.8935, 0.6335], ["O", 0.0709, 0.1118, 0.6073], ["Sc", 0.4918, 0.3058, 0.9002], ["O", 0.7461, 0.7594, 0.8932], ["N", 0.9275, 0.061, 0.6942], ["N", 0.3996, 0.0877, 0.8566], ["O", 0.179, 0.5189, 0.8581], ["Sc", 0.071, 0.4854, 0.9053], ["Sc", 0.8214, 0.6041, 0.8823], ["O", 0.6024, 0.7532, 0.7163], ["N", 0.2003, 0.9225, 0.8872], ["O", 0.0561, 0.3401, 0.8314], ["N", 0.4241, 0.145, 0.5885], ["Ti", 0.3854, 0.0591, 0.6885], ["O", 0.5961, 0.718, 0.5351], ["Ti", 0.3524, 0.4223, 0.5566], ["Sc", 0.3303, 0.5321, 0.8938], ["Sc", 0.7387, 0.0988, 0.9024], ["Ti", 0.459, 0.4977, 0.6503], ["O", 0.7745, 0.716, 0.7999], ["O", 0.7475, 0.0126, 0.8493], ["O", 0.743, 0.5805, 0.7335], ["Ti", 0.9353, 0.4531, 0.6619], ["N", 0.3821, 0.9184, 0.9622], ["O", 0.7182, 0.5312, 0.8386], ["O", 0.5882, 0.3565, 0.6636], ["Sc", 0.983, 0.7396, 0.6446], ["O", 0.7098, 0.9936, 0.6853], ["O", 0.2908, 0.7925, 0.6279], ["N", 0.0596, 0.2242, 0.7532], ["Ti", 0.9164, 0.1824, 0.7309], ["N", 0.0511, 0.4466, 0.6232], ["Sc", 0.5478, 0.476, 0.8237], ["Ti", 0.5844, 0.537, 0.7313], ["O", 0.1255, 0.9242, 0.7156], ["O", 0.6377, 0.2062, 0.7242], ["Ti", 0.6249, 0.0433, 0.742], ["Ti", 0.8018, 0.5388, 0.7875], ["O", 0.8578, 0.352, 0.9751], ["O", 0.5857, 0.1586, 0.9124], ["O", 0.3264, 0.8309, 0.7139], ["Sc", 0.0633, 0.0289, 0.9129], ["O", 0.0262, 0.8554, 0.9358], ["Ti", 0.6459, 0.7689, 0.7738], ["Ti", 0.5126, 0.31, 0.7164], ["N", 0.5408, 0.2968, 0.8332], ["Sc", 0.7316, 0.2765, 0.6628], ["O", 0.8954, 0.133, 0.5587], ["Sc", 0.8274, 0.4246, 0.5655], ["Ti", 0.0983, 0.6047, 0.8162], ["Ti", 0.2456, 0.0257, 0.8488], ["O", 0.3857, 0.1988, 0.9417], ["N", 0.9522, 0.574, 0.7912], ["N", 0.6747, 0.9482, 0.9387], ["N", 0.4273, 0.4445, 0.9664], ["O", 0.3838, 0.6904, 0.8713], ["O", 0.7959, 0.2575, 0.8875], ["O", 0.7504, 0.5386, 0.9399], ["Sc", 0.0888, 0.0398, 0.6692], ["O", 0.3443, 0.3498, 0.5033], ["O", 0.6598, 0.1935, 0.6122], ["O", 0.9128, 0.916, 0.774], ["Sc", 0.4722, 0.8247, 0.6847], ["N", 0.0643, 0.6332, 0.5123], ["O", 0.593, 0.5752, 0.6685], ["O", 0.0816, 0.3254, 0.9321], ["Sc", 0.2251, 0.2414, 0.9172], ["O", 0.4987, 0.9012, 0.884], ["O", 0.2041, 0.5145, 0.9402], ["N", 0.0428, 0.896, 0.5386], ["O", 0.1647, 0.4761, 0.7737], ["N", 0.2783, 0.5179, 0.6634], ["Sc", 0.2138, 0.8889, 0.766], ["N", 0.1206, 0.764, 0.8139], ["O", 0.4214, 0.627, 0.6146], ["O", 0.7011, 0.9129, 0.7599], ["Sc", 0.9329, 0.7788, 0.8111], ["Sc", 0.1968, 0.8476, 0.5763], ["O", 0.5425, 0.6191, 0.7797], ["N", 0.5422, 0.0837, 0.7917], ["Ti", 0.0912, 0.7805, 0.8871], ["Ti", 0.4402, 0.1976, 0.8106], ["N", 0.4497, 0.5285, 0.5341], ["O", 0.3406, 0.9076, 0.8112], ["N", 0.4205, 0.3811, 0.6101], ["Sc", 0.3284, 0.8213, 0.9083], ["N", 0.7989, 0.1154, 0.7668], ["Ti", 0.7413, 0.1411, 0.5623], ["O", 0.8464, 0.8408, 0.9807], ["O", 0.9443, 0.1511, 0.8333], ["Ti", 0.0804, 0.5325, 0.5655], ["Sc", 0.9539, 0.9743, 0.5895], ["O", 0.2785, 0.9877, 0.5682], ["Ti", 0.6173, 0.8236, 0.9136], ["O", 0.6845, 0.784, 0.6299]]}, "definitions": "The barrier for holes is the channel's valence edge less the insulator's, and that for electrons is the insulator's conduction edge less the channel's. By our own rule, the glass's valence edge passes over one filled level for every 20 anions, which in oxides usually puts it 0.2 to 0.7 eV under the highest, and with nitrogen can put it further. Its conduction edge passes over up to as many empty levels that are spread over fewer than ten atoms.", "run_times": ["r²SCAN and HSE06 on the channel's crystal in our DFT code (8 atoms): 118 s on 16 vCPUs (AMD EPYC).", "melt, quench and vibrations of the glass with PET-MAD, 6 runs (106 atoms): 1,530 to 4,937 s each on 4 vCPUs (AMD EPYC).", "r²SCAN relaxation of the glass in our DFT code, 6 runs (106 atoms): 172 to 680 s each on 16 vCPUs (AMD EPYC, Intel Xeon).", "levels of the glass in our DFT code, once with HSE06 and twice with dielectric-dependent PBE0, 6 runs (106 atoms): 257 to 718 s each on 16 vCPUs (AMD EPYC, Intel Xeon).", "melt and quench of the insulator on the channel with PET-MAD, 10 runs (255 atoms): 918 to 1,456 s each on 16 vCPUs (AMD EPYC).", "r²SCAN relaxation of the stack in our DFT code, 10 runs (255 atoms): 336 to 811 s each on 16 vCPUs (AMD EPYC, Intel Xeon)."]}